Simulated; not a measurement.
{"formula": "Sr2Pt4InSb3", "space_group": "P-4m2", "property": "Mössbauer parameters", "of": {"nucleus": "121Sb"}, "method": {"name": "r²SCAN", "program": "dft", "known_error": "In our tests its isomer shifts missed 16 measured ones by 0.5 mm/s on average, and its quadrupole couplings missed 83 measured ones of various elements, three of them Sb's, by 10% in the median."}, "notes": ["The parameters are for atoms at rest. Velocities are for the γ ray of 37.13 keV. The coupling is eQVzz, for the ground level's tabulated quadrupole moment Q of −543 mb (Stone, IAEA, INDC(NDS)-0833, 2021). A site's number counts its element's sites in the structure's order.", "The isomer shift is against InSb, from the density at the nucleus by a straight line that is fitted to the measured shifts of 16 sites. In our tests that line put InSb itself at +0.47 mm/s, and not at zero. How well it ranks similar crystals hasn't been tested.", "Spin–orbit coupling is left out, which can move the gradients at and beside Pt, In and Sb. In our tests it moved some heavy elements' by next to nothing, and Bi's in Bi₂Se₃ by over half."], "caution": "Some of these results are doubtful; see the notes after them.", "values": {"sites": {"Sb1": {"isomer_shift_mm_per_s": 1.12, "quadrupole_coupling_mm_per_s": 4.22, "Vzz_1e21_V_per_m2": -9.62, "asymmetry": 0, "Vzz_axis": "along c"}, "Sb2": {"isomer_shift_mm_per_s": 1.54, "quadrupole_coupling_mm_per_s": 0.56, "Vzz_1e21_V_per_m2": -1.29, "asymmetry": 0.39, "Vzz_axis": "at right angles to c"}}, "mean_isomer_shift_mm_per_s": 1.4}, "structure": {"cell": {"a": 4.648, "c": 10.713}, "sites": [["Sr", "2g", 0, 0.5, 0.2416], ["Pt", "1a", 0, 0, 0], ["Pt", "1b", 0.5, 0.5, 0], ["Pt", "2g", 0, 0.5, 0.6287], ["In", "1c", 0.5, 0.5, 0.5], ["Sb", "1d", 0, 0, 0.5], ["Sb", "2g", 0, 0.5, 0.874]], "relaxed_in": "r²SCAN", "starting_structure": "a calculated one from the Alexandria database"}, "ground_state": {"method": "r²SCAN", "program": "dft", "energy_above_hull_meV_per_atom": 18, "magnetic_order": "none"}, "notes_on_the_results": {"notes": ["At Sb2, a coarser mesh of k-points changes the quadrupole coupling by 0.03 mm/s.", "By Löwdin's projections, Sb1's valence shell holds 1.51 s and 3.35 p electrons, of which the p orbital along the axis of Vzz holds 1.21 electrons, and the two across it 1.07 each on average; Sb2's valence shell holds 1.53 s and 3.43 p electrons, of which the p orbital along the axis of Vzz holds 1.16 electrons, and the two across it 1.14 each on average. These counts move charge from anions to cations, so they compare only between sites with like neighbours, and to about 0.03 electron. In our tests an imbalance of under 0.2 electron followed the gradient poorly. In a few test crystals an s electron was worth about −19 mm/s of shift, and a p electron +1."]}, "run_times": {"this_property": ["r²SCAN single point with electric field gradients (10 atoms, 1,690 k-points): 23 s on 16 vCPUs (AMD EPYC).", "r²SCAN single point with electric field gradients (10 atoms, 784 k-points): 50 s on 4 vCPUs (AMD EPYC).", "r²SCAN single point (10 atoms, 384 k-points): 40 s on 4 vCPUs (AMD EPYC).", "Together these used 12 vCPU-minutes."]}}